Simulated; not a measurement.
{"formula": "Ba3Si6O9N4", "space_group": "P3", "property": "piezoelectric response", "method": {"name": "r²SCAN, from the Berry phases and stresses of strained cells, the Born charges and the vibrations at Γ, at 0 K", "program": "dft", "known_error": "In our tests of r²SCAN on three crystals like wurtzite, d₃₃ was 2 to 20% from the measured one, and a soft crystal's coefficients, or those whose electrons' and atoms' parts largely cancel, can be much further off."}, "notes": ["The coefficients are the independent ones of one domain, in Voigt's notation, with x along a and y in the plane of a and b. e is for a held strain, and d for a free crystal.", "The remaining notes are on the crystal's structure and ground state.", "The gap in r²SCAN is typically 20 to 30% too narrow, by our tests."], "caution": "Some of these results are doubtful; see the notes after them.", "values": {"largest_longitudinal_e_C_per_m2": 0.23, "largest_longitudinal_d_pC_per_N": 2.2, "largest_shear_d_pC_per_N": 4.3, "size_of_hydrostatic_d_pC_per_N": 1.3, "largest_longitudinal_g_mV_m_per_N": 29.8, "largest_thickness_coupling_k2_percent": 0.6, "largest_shear_thickness_coupling_k2_percent": 1.1, "largest_clamped_film_e31f_C_per_m2": 0.3, "largest_harvesting_figure_GPa": 1.2, "e_C_per_m2": {"e11": -0.02, "e14": 0.02, "e15": 0.21, "e22": -0.06, "e31": 0.0, "e33": -0.23}, "d_pC_per_N": {"d11": 0.3, "d14": 0.2, "d15": 4.2, "d22": -0.1, "d31": 0.4, "d33": -2.2}, "elastic_constants_GPa": {"C11": 209, "C12": 62.0, "C13": 51.0, "C33": 124, "C44": 51.4, "C14": 8.3, "C15": -16.3}}, "structure": {"cell": {"a": 7.256, "c": 6.796}, "sites": [["Ba", "1a", 0, 0, 0], ["Ba", "1b", "1/3", "2/3", 0.1277], ["Ba", "1c", "2/3", "1/3", 0.1891], ["Si", "3d", 0.0403, 0.7868, 0.4843], ["Si", "3d", 0.451, 0.0738, 0.6962], ["O", "3d", 0.0097, 0.7205, 0.257], ["O", "3d", 0.1188, 0.4107, 0.5447], ["O", "3d", 0.3924, 0.016, 0.9226], ["N", "1a", 0, 0, 0.5333], ["N", "3d", 0.4251, 0.2942, 0.6319]], "relaxed_in": "r²SCAN", "starting_structure": "a calculated one from the Materials Project"}, "ground_state": {"method": "r²SCAN", "program": "dft", "energy_above_hull_meV_per_atom": 0, "magnetic_order": "none"}, "notes_on_the_results": {"notes": ["The longitudinal e is largest in size along c, at −0.23 C/m². Of that, 0.00 comes from the electrons with the atoms held, and −0.23 from the atoms' shifts, to which the vibration at 91 cm⁻¹ (97% Ba, by kinetic energy) gives −0.13.", "A plate's most nearly longitudinal thickness vibration has a coupling k² of up to 0.6%, with the plate's normal along c. Along it, the static permittivity with the cell held is 8.2, and the stiffness against stretching is 124 GPa. A shear thickness vibration's k² is up to 1.1%, with the normal along (x, y, z) = (0.68, 0.73, −0.02). Its motion is along (x, y, z) = (0.04, −0.17, 0.98), with an e of 0.21 C/m² in size and a stiffness at zero field of 49.3 GPa. The static permittivity along that normal is 9.1.", "In a film that its substrate holds in the plane, the transverse coefficient e₃₁,f, which is the charge on its faces for a stretch in the plane, is up to 0.30 C/m² in size, with the film's normal along (x, y, z) = (−0.54, −0.54, 0.65). With that normal, e₃₁,f is −0.30 C/m² for a stretch along (x, y, z) = (0.45, 0.47, 0.76), against +0.01 for one across that. Of the −0.30, −0.01 comes from the electrons with the atoms held, and −0.29 from the atoms' shifts. The harvesting figure e₃₁,f²/ε is up to 1.2 GPa, with the normal along (x, y, z) = (−0.53, −0.53, 0.66), where the film's relative permittivity is 8.7.", "In size, the largest longitudinal d is 2.2 pC/N, along c. The largest voltage coefficient g of a plate with electrodes on its faces, which is d over the free crystal's permittivity, both along its normal, is 29.8 mV m/N, along c. The largest shear coefficient of any cut is 4.3 pC/N in size, with the field along (x, y, z) = (0.00, 1.00, 0.01), and the shear in a plane that contains the field. The hydrostatic coefficient, which is the polarisation that an equal pressure on all sides gives, is 1.3 pC/N in size. For a field along the polar axis, in whichever sense gives the larger result, the least of the three principal strain coefficients is −0.4 pC/N. That is no further from zero than its error of 0.8 pC/N, so its sign isn't settled."]}, "run_times": {"this_property": ["r²SCAN DFPT Γ-point phonons, permittivity and Born charges with their ground state (22 atoms, 4×4×4 k-mesh, 4×4×4 k-mesh for the density and further k-points of its own for the field's response): 48 s on 16 vCPUs (AMD EPYC).", "r²SCAN single point with Berry-phase polarisation (22 atoms, 4×4×4 k-mesh): 21 s on 4 vCPUs (AMD EPYC).", "r²SCAN single point with Berry-phase polarisation, 4 runs (22 atoms, 4×4×4 k-mesh): 24 to 28 s each on 16 vCPUs (AMD EPYC), summing to 1.7 min.", "Together these used 42 vCPU-minutes."]}}